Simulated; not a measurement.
{"formula": "HfTi2Ni9", "space_group": "P4/mmm", "property": "plasma frequency and Fermi velocity", "method": {"name": "r²SCAN", "program": "The DFT code and BoltzTraP2 26.3.1", "known_error": "In our tests on 28 metals, its plasma frequencies missed the measured ones by 13% in the median and were mostly too high, most of all in the magnets Fe and FeSn, at 1.7 and 2.6 times the measured."}, "notes": ["BoltzTraP2 interpolated the bands from 945 irreducible k-points. The sums over the Fermi surface are at 300 K, without spin–orbit coupling. The plasma frequency is Drude's, unscreened. All electrons are taken to have one mean free path λ, which isn't calculated. Correlations that make electrons heavier are left out."], "caution": "The crystal's structure or ground state is in some doubt; see the notes after the results.", "structure": {"cell": {"a": 3.619, "c": 10.809}, "sites": [["Hf", "1a", 0, 0, 0], ["Ti", "2g", 0, 0, 0.3371], ["Ni", "1c", 0.5, 0.5, 0], ["Ni", "2e", 0, 0.5, 0.5], ["Ni", "2h", 0.5, 0.5, 0.3372], ["Ni", "4i", 0, 0.5, 0.1751]], "relaxed_in": "r²SCAN", "starting_structure": "a calculated one from the Alexandria database"}, "values": {"plasma_frequency_eV": 2.18, "rms_fermi_velocity_1e5_m_per_s": 3.66, "resistivity_times_mean_free_path_1e-16_ohm_m2": 48.3, "lowest_plasma_frequency_eV": 1.55, "highest_plasma_frequency_eV": 2.43, "resistivity_times_mean_free_path_along_best_axis_1e-16_ohm_m2": 41.9, "resistivity_times_mean_free_path_along_worst_axis_1e-16_ohm_m2": 69.4}, "ground_state": {"method": "r²SCAN", "program": "dft", "energy_above_hull_meV_per_atom": 27, "magnetic_order": "none"}, "notes_on_the_results": {"notes": ["The plasma frequency is 2.43 eV in the ab plane and 1.55 along c, with a root mean square of 2.18. On their own k-mesh, these sums have 0.16 states per eV and atom at the Fermi level.", "The resistivity times λ is 41.9 × 10⁻¹⁶ Ω m² in the ab plane and 69.4 along c, with a harmonic mean of 48.3.", "The remaining notes are on the crystal's structure and ground state.", "Another structure of this formula, one built by analogy in space group R-3m, lies 9 meV per atom below the crystal."]}, "run_times": {"this_property": ["r²SCAN single point with band energies (12 atoms, 324 k-points, bands at 60 k-points): 11 s on 4 vCPUs (AMD EPYC).", "r²SCAN single point with band energies, 7 runs (12 atoms, 324 k-points): from 10 s (bands at 472 k-points) to 35 s (bands at 320 k-points) on 16 vCPUs, summing to 2.0 min.", "BoltzTraP2, band interpolation and Boltzmann transport, 4 runs (12 atoms, 8 bands): from 9 s (60 irreducible k-points) to 14 s (945 irreducible k-points) on 4 vCPUs (AMD EPYC), summing to 49 s.", "Together these used 37 vCPU-minutes."]}}